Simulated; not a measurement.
{"formula": "Rb2Li2PuO4", "space_group": "C2/m", "property": "magnetic ground state among collinear orders", "method": {"name": "r²SCAN+U (U = 1 eV on Pu)", "program": "dft", "known_error": "Our tests don't give its error for the magnetic order of a compound of Np or Pu, and it can choose the wrong order, or give one to a crystal that really has none."}, "notes": ["The moments are spins alone, and a site's is that within a sphere whose radius is about 0.4 of its atom's shortest bond.", "A label such as O1 counts that element's sites, in the structure's order.", "The values with spin–orbit coupling rest on a further run, with no atom moved and the spins started along c. All the others leave it out. A small change in an actinide's spin doesn't show that the coupling matters little.", "The moments on plutonium are the spins alone, without the orbital moment, which opposes the spin and is usually as large or larger. The real moments on plutonium, and their order, may be quite different, or they may vanish.", "With spin–orbit coupling a gap in r²SCAN+U is usually too narrow, so it needn't be nearer the real one than the gap without."], "caution": "Some of these results are doubtful; see the notes after them.", "values": {"magnetic_order": "antiferromagnetic", "kind_of_order_is_decided_in_this_method": true, "net_moment_μB_per_formula_unit": 0.0, "site_moments_μB": {"Pu": [3.56, -3.56], "O1": [0.04, -0.04]}, "with_spin_orbit": {"sizes_of_spin_moments_μB": {"Pu": 3.39}}, "without_it_on_the_same_k_points": {"sizes_of_spin_moments_μB": {"Pu": 3.56}}, "list_of_orders": [{"order": "the ground state's order (spins opposed in all of the Pu–Pu pairs at 3.53 Å, half at 6.49 Å and all at 6.60 Å)", "energy_meV_per_magnetic_atom": -5.8}, {"order": "spins opposed in all of the Pu–Pu pairs at 3.53 Å, half at 6.49 Å and none at 6.60 Å", "energy_meV_per_magnetic_atom": -5.8}, {"order": "spins opposed in half of the Pu–Pu pairs at 3.53 Å, 1/4 at 6.49 Å and all at 6.60 Å", "energy_meV_per_magnetic_atom": -2.5}, {"order": "spins opposed in half of the Pu–Pu pairs at 3.53 Å, 3/4 at 6.49 Å and none at 6.60 Å", "energy_meV_per_magnetic_atom": -2.3}, {"order": "parallel spins", "energy_meV_per_magnetic_atom": 0}]}, "structure": {"cell": {"a": 12.5, "b": 3.52, "c": 6.605, "beta": 110.42}, "sites": [["Rb", "4i", 0.1417, 0, 0.5692], ["Li", "4i", 0.3175, 0, 0.0184], ["Pu", "2a", 0, 0, 0], ["O", "4i", 0.1891, 0, 0.1251], ["O", "4i", 0.4803, 0, 0.2057]], "relaxed_in": "r²SCAN+U (U = 1 eV on Pu)", "starting_structure": "a calculated one from the Alexandria database"}, "ground_state": {"method": "r²SCAN+U", "program": "dft", "energy_above_hull_meV_per_atom": 0}, "notes_on_the_results": {"notes": ["By their coarse meshes of k-points, the list's energies can be several meV off.", "Spins are opposed in all of the Pu–Pu pairs at 3.52 Å. The spins form alternating (1 1 −1) layers, 3.1 Å apart.", "This is the lowest state found from eight collinear starts. The list's distances and energies, per Pu, are from rougher runs with fewer k-points, on the structure relaxed from parallel spins. With the two compared states relaxed and with the full k-points, this state lies 6.1 meV per Pu below parallel spins. The list leaves out further states, from +0.1 up.", "The electrons with a U may settle in several states, and this is the lowest that a search found in this cell."]}}